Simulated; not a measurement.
{"formula": "LaPdPtGe2", "space_group": "P4/nmm", "property": "plasma frequency and Fermi velocity", "method": {"name": "r²SCAN", "program": "The DFT code and BoltzTraP2 26.3.1", "known_error": "In our tests on 28 metals, its plasma frequencies missed the measured ones by 13% in the median and were mostly too high, most of all in the magnets Fe and FeSn, at 1.7 and 2.6 times the measured."}, "notes": ["BoltzTraP2 interpolated the bands from 2090 irreducible k-points. The sums over the Fermi surface are at 300 K, without spin–orbit coupling. The plasma frequency is Drude's, unscreened. All electrons are taken to have one mean free path λ, which isn't calculated. Correlations that make electrons heavier are left out."], "structure": {"origin_choice": 2, "cell": {"a": 4.416, "c": 9.986}, "sites": [["La", "2c", 0.25, 0.25, 0.2543], ["Pd", "2a", 0.75, 0.25, 0], ["Pt", "2c", 0.25, 0.25, 0.6218], ["Ge", "2b", 0.75, 0.25, 0.5], ["Ge", "2c", 0.25, 0.25, 0.8725]], "relaxed_in": "r²SCAN", "starting_structure": "a calculated one from the Open Quantum Materials Database"}, "values": {"plasma_frequency_eV": 4.4, "rms_fermi_velocity_1e5_m_per_s": 5.48, "resistivity_times_mean_free_path_1e-16_ohm_m2": 14.5, "lowest_plasma_frequency_eV": 2.15, "highest_plasma_frequency_eV": 5.17, "resistivity_times_mean_free_path_along_best_axis_1e-16_ohm_m2": 10.7, "resistivity_times_mean_free_path_along_worst_axis_1e-16_ohm_m2": 51.5}, "ground_state": {"method": "r²SCAN", "program": "dft", "energy_above_hull_meV_per_atom": 0, "magnetic_order": "none"}, "notes_on_the_results": {"notes": ["The plasma frequency is 5.17 eV in the ab plane and 2.15 along c, with a root mean square of 4.40. On their own k-mesh, these sums have 0.48 states per eV and atom at the Fermi level.", "The resistivity times λ is 10.7 × 10⁻¹⁶ Ω m² in the ab plane and 51.5 along c, with a harmonic mean of 14.5.", "The remaining notes are on the crystal's structure and ground state.", "The crystal's relaxation began in space group P2_1/m with 10 atoms in the primitive cell, and ended within 0.03 Å of the higher symmetry of space group P4/nmm."]}, "run_times": {"this_property": ["r²SCAN single point with band energies, 8 runs (10 atoms, 252 k-points): from 11 s (bands at 113 k-points) to 33 s (bands at 1,045 k-points) on 16 vCPUs (AMD EPYC), summing to 3.2 min.", "BoltzTraP2, band interpolation and Boltzmann transport, 4 runs (10 atoms, 6 bands): from 3 s (113 irreducible k-points) to 20 s (2,090 irreducible k-points) on 4 vCPUs (AMD EPYC), summing to 33 s.", "Together these used 53 vCPU-minutes."]}}